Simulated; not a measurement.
{"material": "amorphous Al₇₆Hf₁₃Zr₁₁ oxynitride with 37% N", "family": "amorphous high-κ oxides", "design": {"base": "Al", "second": "Hf", "second_percent": 13, "third": "Zr", "third_percent": 11, "fourth": null, "fourth_percent": 0, "nitrogen": 37}, "nominal_atomic_percent": {"Al": 32.11, "Hf": 5.49, "N": 21.37, "O": 36.39, "Zr": 4.65}, "method": "One cell of this glass, which learned potentials quenched from the melt and DFT then relaxed. One cell's values scatter about the glass's. Springs kept the hot anions from pairing. So fast a quench leaves more disorder than a real glass has, and the composition may really crystallise or unmix. VASP then calculated the cells in r²SCAN+rVV10 at one k-point, without spin. A cell counts as relaxed if no force is over 0.15 eV/Å. A learned potential proposes how the ions follow a strain or a field, and directions in which it slides are pinned. That can leave one cell's modulus a fifth too high. The moduli are Voigt's averages, an upper bound. Neighbours are counted within 1.32 times the cation's usual distance to its three nearest anions, and their means are over the cations. The mean bond length averages each kind of bond's median. The formation energy is from the elements' crystals and molecules, whose runs had their own cutoff and k-meshes, with no correction. The electrons' responses are plain r²SCAN's. The spectrum is of independent electrons on a finer mesh, with the empty bands raised by HSE06's shift. Tauc's line is fitted where α is 30,000 to 200,000 per cm, and no gap is given where it ends well below the cells' lowest transitions. The index is at 633 nm, from ε∞ in a finite field, with that spectrum's dispersion.", "check_against_measurements": {"summary": "Against measurements on dense films and bulk glasses of oxides and oxynitrides, this method's mean error, and its root-mean-square error in a change, were: density 1% low and 5% (45 cases); Young's modulus 18% low and 21% (29 cases); index 1% high and 3% (34 cases); dielectric constant κ 3% low and 37% (76 cases); Tauc gap 13% low and 23% (31 cases, and 1 with no value). Over amorphous materials of all sorts, they were 1% high and 2% for 50 bond lengths, and 1% high and 13% for 53 coordination numbers. No formation energy or thermal conductivity was compared.", "properties": {"density": {"bar": "met", "least_change_taken_as_resolved": "12%"}, "Young's modulus": {"bar": "missed, with an error in a change of 21% (23% among films), against a bar of 11% and 64% for predicting no change", "least_change_taken_as_resolved": "26%"}, "refractive index": {"bar": "missed, with an error in a change of 4.1% among films, against a bar of 3.5% and 19% for predicting no change", "least_change_taken_as_resolved": "7%"}, "dielectric constant κ": {"bar": "missed, with an error in a change of 37% (45% among films), against a bar of 15% and 90% for predicting no change", "least_change_taken_as_resolved": "57%"}, "Tauc gap": {"bar": "missed, with an error in a change of 23%, against a bar of 9% and 39% for predicting no change", "least_change_taken_as_resolved": "26%"}, "mean bond length": {"bar": "missed, with an error in a change of 2.7% among films, against a bar of 2% and 22% for predicting no change", "least_change_taken_as_resolved": "4%"}, "mean coordination number": {"bar": "missed, with an error in a change of 13% (15% among films), against a bar of 10% and 69% for predicting no change", "least_change_taken_as_resolved": "17%"}}}, "atoms_in_the_cell": {"Al": 34, "Hf": 6, "N": 22, "O": 38, "Zr": 4}, "density_g_per_cm3": 4.526, "youngs_modulus_gpa": 175.227, "mean_coordination": 4.591, "mean_bond_length_angstrom": 1.923, "formation_energy_ev_per_atom": -2.552, "static_dielectric_constant": 12.322, "refractive_index": 1.999, "tauc_gap_ev": 3.919, "bulk_modulus_gpa": 142.396, "shear_modulus_gpa": 67.66, "electronic_dielectric_constant": 3.861, "hse06_gap_between_levels_at_gamma_ev": 4.027, "failures": [], "structure_from_the_learned_potential": {"cubic_cell_side_angstrom": 10.63, "positions_angstrom": {"Al": [[2.324, 5.098, 9.372], [3.194, 8.416, 5.528], [8.614, 10.446, 6.744], [6.093, 1.606, 3.655], [3.065, 2.606, 3.709], [5.419, 4.592, 3.54], [0.905, 0.75, 3.003], [8.645, 7.543, 6.762], [5.513, 10.11, 10.156], [9.375, 2.687, 7.065], [0.566, 10.34, 6.112], [6.787, 7.675, 0.989], [4.481, 7.495, 3.057], [9.579, 9.294, 4.408], [3.055, 1.093, 0.87], [8.419, 4.852, 4.824], [8.884, 2.46, 1.569], [4.948, 2.048, 6.4], [0.502, 3.507, 3.722], [3.942, 10.181, 2.678], [7.871, 1.203, 9.487], [10.571, 5.212, 7.611], [5.473, 2.819, 1.497], [3.403, 10.128, 7.811], [5.426, 7.794, 7.796], [8.624, 9.091, 9.545], [6.091, 6.705, 5.696], [0.073, 0.15, 0.273], [0.364, 6.302, 4.822], [9.373, 7.701, 2.299], [5.502, 5.38, 10.525], [1.174, 3.005, 1.194], [7.515, 5.223, 1.843], [1.457, 8.47, 2.685]], "Hf": [[2.69, 5.466, 1.532], [0.526, 8.228, 8.052], [7.261, 4.435, 8.029], [2.066, 2.399, 6.845], [7.538, 10.567, 1.761], [6.022, 9.697, 5.069]], "N": [[9.149, 5.031, 8.689], [3.963, 10.108, 0.731], [10.608, 7.773, 3.687], [4.783, 9.051, 8.887], [4.002, 2.581, 0.422], [2.745, 0.984, 2.785], [10.096, 4.85, 4.233], [3.755, 5.91, 10.306], [4.865, 2.872, 3.281], [7.186, 9.253, 0.179], [2.971, 4.026, 8.037], [5.765, 10.425, 3.113], [7.176, 1.998, 2.17], [3.93, 1.309, 7.781], [4.227, 7.165, 6.492], [8.978, 0.964, 0.372], [10.505, 2.253, 2.428], [2.042, 3.828, 2.681], [2.088, 7.375, 1.363], [3.152, 8.689, 3.625], [1.169, 4.531, 0.125], [9.777, 9.074, 6.425]], "O": [[1.995, 5.774, 5.351], [6.069, 1.203, 5.394], [4.122, 5.784, 3.045], [2.229, 8.969, 8.915], [3.618, 2.937, 5.549], [5.767, 7.791, 4.265], [4.2, 9.815, 6.096], [6.137, 3.981, 9.678], [0.307, 10.473, 4.381], [8.282, 2.491, 8.428], [9.8, 1.093, 6.531], [5.095, 7.731, 1.416], [7.76, 6.951, 2.339], [9.723, 7.314, 0.638], [8.02, 10.397, 8.401], [1.368, 2.375, 4.855], [8.266, 3.762, 6.211], [1.079, 6.248, 8.648], [8.814, 4.239, 1.106], [0.324, 3.514, 7.224], [9.023, 7.738, 8.503], [6.157, 1.124, 9.939], [8.794, 9.386, 2.736], [1.655, 8.75, 6.327], [7.247, 4.645, 3.518], [10.32, 6.579, 6.52], [1.679, 0.454, 7.23], [5.395, 5.112, 5.241], [1.393, 1.428, 0.211], [8.002, 10.158, 5.066], [0.717, 9.975, 1.798], [6.787, 8.362, 6.653], [7.03, 6.228, 0.068], [6.237, 6.177, 7.837], [7.879, 6.381, 5.614], [10.373, 9.575, 9.614], [5.826, 4.601, 1.524], [5.717, 3.287, 7.312]], "Zr": [[9.913, 5.493, 10.459], [3.607, 5.212, 6.291], [3.332, 8.199, 10.524], [4.524, 2.773, 9.069]]}}, "structure_relaxed_by_dft": {"cubic_cell_side_angstrom": 10.625, "positions_angstrom": {"Al": [[2.308, 5.105, 9.365], [3.193, 8.405, 5.524], [8.609, 10.441, 6.747], [6.098, 1.609, 3.663], [3.064, 2.607, 3.708], [5.428, 4.591, 3.531], [0.907, 0.755, 3.005], [8.635, 7.535, 6.764], [5.51, 10.102, 10.157], [9.361, 2.68, 7.057], [0.568, 10.332, 6.114], [6.793, 7.667, 0.999], [4.473, 7.491, 3.041], [9.579, 9.291, 4.408], [3.054, 1.096, 0.871], [8.409, 4.849, 4.814], [8.883, 2.464, 1.567], [4.94, 2.045, 6.411], [0.497, 3.508, 3.721], [3.942, 10.181, 2.676], [7.866, 1.2, 9.484], [10.557, 5.204, 7.602], [5.481, 2.815, 1.496], [3.403, 10.125, 7.817], [5.422, 7.78, 7.798], [8.629, 9.078, 9.555], [6.077, 6.722, 5.661], [0.077, 0.152, 0.275], [0.37, 6.301, 4.817], [9.366, 7.697, 2.303], [5.511, 5.379, 10.499], [1.162, 3.009, 1.196], [7.511, 5.219, 1.82], [1.457, 8.472, 2.677]], "Hf": [[2.706, 5.444, 1.526], [0.522, 8.215, 8.047], [7.25, 4.434, 8.012], [2.037, 2.404, 6.828], [7.531, 10.567, 1.758], [6.018, 9.699, 5.078]], "N": [[9.137, 5.01, 8.681], [3.963, 10.106, 0.731], [10.61, 7.772, 3.684], [4.783, 9.048, 8.881], [3.996, 2.591, 0.431], [2.746, 0.984, 2.784], [10.086, 4.864, 4.212], [3.758, 5.912, 10.28], [4.865, 2.87, 3.28], [7.184, 9.243, 0.18], [2.95, 4.031, 8.028], [5.764, 10.431, 3.109], [7.177, 1.999, 2.173], [3.949, 1.305, 7.806], [4.245, 7.152, 6.473], [8.978, 0.97, 0.367], [10.498, 2.248, 2.429], [2.038, 3.83, 2.682], [2.105, 7.356, 1.371], [3.15, 8.688, 3.62], [1.163, 4.53, 0.123], [9.772, 9.067, 6.416]], "O": [[2.001, 5.77, 5.355], [6.058, 1.198, 5.403], [4.128, 5.779, 3.04], [2.228, 8.958, 8.905], [3.609, 2.916, 5.549], [5.756, 7.806, 4.244], [4.197, 9.801, 6.107], [6.15, 3.965, 9.676], [0.311, 10.471, 4.382], [8.24, 2.474, 8.396], [9.81, 1.084, 6.546], [5.098, 7.728, 1.407], [7.761, 6.943, 2.349], [9.718, 7.337, 0.638], [8.02, 10.381, 8.405], [1.354, 2.376, 4.855], [8.258, 3.751, 6.193], [1.055, 6.243, 8.649], [8.814, 4.235, 1.091], [0.313, 3.511, 7.215], [9.027, 7.732, 8.503], [6.167, 1.113, 9.979], [8.788, 9.386, 2.737], [1.655, 8.733, 6.325], [7.249, 4.642, 3.502], [10.311, 6.574, 6.514], [1.702, 0.45, 7.214], [5.41, 5.119, 5.23], [1.392, 1.431, 0.216], [7.998, 10.158, 5.066], [0.723, 9.969, 1.794], [6.781, 8.346, 6.642], [7.049, 6.211, 0.088], [6.223, 6.178, 7.909], [7.863, 6.368, 5.626], [10.376, 9.577, 9.608], [5.819, 4.598, 1.512], [5.677, 3.325, 7.288]], "Zr": [[9.905, 5.504, 10.44], [3.621, 5.197, 6.29], [3.333, 8.196, 10.518], [4.504, 2.798, 9.074]]}}, "run_times": ["melt and quench on the learned potential PET-MAD-S 1.6 (with VASP's single points, to correct its pressure), 6 runs (97 to 104 atoms): 2,750 to 5,029 s each on 4 vCPUs (AMD EPYC, Intel Xeon).", "r²SCAN+rVV10 relaxation in VASP, 6 runs (97 to 104 atoms): 207 to 479 s each on 16 vCPUs (AMD EPYC, Intel Xeon).", "r²SCAN response to a field in VASP, 4 runs (97 to 104 atoms): 1,164 to 2,483 s each on 16 vCPUs (AMD EPYC).", "r²SCAN+rVV10 force constants in VASP, 4 runs (97 to 104 atoms): 406 to 432 s each on 16 vCPUs (AMD EPYC, Intel Xeon).", "r²SCAN+rVV10 elastic constants in VASP, 6 runs (97 to 104 atoms): 642 to 1,101 s each on 16 vCPUs (AMD EPYC, Intel Xeon).", "HSE06 levels in VASP, 4 runs (97 to 104 atoms): 131 to 181 s each on 16 vCPUs (AMD EPYC, Intel Xeon).", "r²SCAN optical spectrum in VASP, 4 runs (97 to 104 atoms): 342 to 580 s each on 16 vCPUs (AMD EPYC, Intel Xeon)."]}